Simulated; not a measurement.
{"molecule": "BF(OH)2", "what": "How fluorodihydroxyborane ionises, takes up an electron and breaks into ions, in the gas", "formula": "H2BFO2", "ligands": {"OH": "hydroxo"}, "about": "Each species is calculated as one molecule in vacuum, in its lowest form found. Molecules are chosen to fill series, and some have never been made.", "series": ["The ions of MF(OH)2, in the gas", "The ions of B(OH)2X, in the gas", "The ions of BFX2, in the gas", "The ions of BF₃₋ₙ(OH)ₙ, in the gas", "The ions of BF(OH)ₙ, in the gas", "Ions by the loss of F from MF(OH)2, in the gas", "Ions by the loss of X from B(OH)2X, in the gas", "Ions by the loss of F from BFX2, in the gas", "Ions by the loss of F from BF₃₋ₙ(OH)ₙ, in the gas", "Ions by the loss of F from BF(OH)ₙ, in the gas", "Ions by the loss of OH from MF(OH)2, in the gas", "Ions by the loss of OH from B(OH)2X, in the gas", "Ions by the loss of X from BFX2, in the gas", "Ions by the loss of OH from BF₃₋ₙ(OH)ₙ, in the gas"], "method": {"program": "PySCF 2.15.1, with density fitting. Our own code converges most of its orbitals, by direct minimisation, moves the atoms, and does some of its sums in a faster order.", "structures": "Relaxed in ωB97X-D3(BJ) and def2-TZVP (def2-SVP on C and H past 12 atoms), with core potentials beyond Kr, and with diffuse s and p functions for an anion. Differences of its forces gave the harmonic vibrations. Hirshfeld's charges and spins rest on spherical, spin-restricted Hartree–Fock atoms in their ground configurations, with fractional fillings.", "search": "A neutral's shapes, conformers and spins were searched with the learned potential OrbMol-v2, and then with DFT. Each ion was relaxed in its likely spins, first in def2-SVP, from the neutral's structure, from forms that the potential proposed and, with up to 8 atoms, from stretched and bent ones. It's the lowest form that any start reached, even if its bonds changed. Other isomers weren't searched for, and may lie lower.", "energies": "Differences of single points on those structures, with all electrons and scalar relativity (X2C), in x2c-TZVPPall with diffuse s, p and d functions (on H, x2c-TZVPall with a diffuse s). Each electronic state is the lowest found in ωB97X-D3(BJ), and the other methods start from it. Open shells are unrestricted, and so is a singlet where that was found to lower it. The main method is ωB97M-V, whose VV10 term is added after convergence, and B2GP-PLYP is a double hybrid. Each species has the spin that is lowest in ωB97M-V, unless all three other functionals put another lower. PBE0, and r²SCAN more so, tend to spread a hole or an extra electron too widely, which makes such ions too stable. An anion counts only if it holds its electron, in ωB97M-V and at its own structure, since the energy of one that doesn't depends on the basis.", "CCSD(T)": "On BHandHLYP's determinant of the same state, in x2c-QZVPPall with diffuse s to f functions (on H, x2c-TZVPPall with diffuse s and p). The empty orbitals are cut to the natural ones with fillings over about 10⁻⁴, and MP2 adds the rest. The valence is correlated, with the outer core of groups 1 to 12 and the filled d shell of groups 13 and 14. It isn't extrapolated to a complete basis.", "shared_terms": "Every method's value includes the same spin–orbit shift, from two-component X2C with Boettger's screening, in a split-valence basis, with 30% exact and 70% non-collinear Slater exchange, whose spin part is scaled where a transition metal's spin would otherwise change. In tests that scaling itself lowered a state by up to 0.14 eV (2% of an ionisation energy), and which states had it isn't recorded. The shift can also miss much of a degenerate level's lowering, which matters most in small radicals of heavy metals. Adiabatic values and thresholds are for 0 K, with the same unscaled zero-point energies. Vertical ones have none. An affinity is positive where the anion lies below the neutral.", "neutrals_whose_search_was_refined_in_PBE0-D3(BJ)_in_dft": ["BF(OH)2", "B(OH)2", "BF(OH)", "OH"]}, "checks_against_measurements": ["On 58 measured vertical ionisation energies of main-group molecules (all closed-shell, and mostly halides, hydrides and organics), ωB97M-V is off by a mean of 0.14 eV (1.3%), which passes the limit of 3% that was set beforehand, as do its trends. It had no case like this one, so this counts as unchecked.", "On 34 measured adiabatic ionisation energies of main-group molecules (mostly small hydrides, halides and alkyls, and none of Ga, In, Sn or Zn), ωB97M-V is off by a mean of 0.16 eV (1.6%), which passes the limit of 3% that was set beforehand, as do its trends. It had no case like this one, so this counts as unchecked.", "On 16 measured thresholds of dissociative ionisation (of halomethanes, three hydrides and three carbonyls), ωB97M-V is off by a mean of 0.25 eV (2.1%), which passes the limit of 3% that was set beforehand, as do its trends. It had no case like this one, so this counts as unchecked.", "Vertical affinities and the other thresholds have no check of their own."], "check_of_the_search": "120 of these molecules, of up to 25 atoms, were drawn at random and calculated again from other starts, with twice the search. Of 63 main-group ones, 59 kept their ionisation energies and adiabatic affinity within 0.05 eV (about 0.5% of an ionisation energy), and in 1 a value changed by over 0.2 eV or only one search found the ion. Of 57 with a transition metal, 54 kept their ionisation energies and adiabatic affinity within 0.05 eV (about 0.5% of an ionisation energy), and in none a value changed by over 0.2 eV or only one search found the ion.", "check_in_a_second_code": "Psi4 1.11 repeated ωB97M-V's single points for 56 small molecules drawn at random, from its own first guess and with no search for the electronic state. Of 99 adiabatic ionisation energies and affinities, 88 agree within 0.02 eV (about 0.2% of an ionisation energy, or 1% of an affinity), and 9 differ by over 0.1 eV. In 8 of those Psi4's total energies are the higher, as they would be if it stopped in a higher state. The median difference is 0.3 meV. ", "ionisation": {"vertical_ionisation_energy": {"eV": {"ωB97M-V": 12.67, "PBE0-D3(BJ)": 12.46, "r²SCAN-D4": 12.26, "B2GP-PLYP-D3(BJ)": 12.84, "CCSD(T)": 12.93}, "agreement": "They agree on its sign, and span 0.67 eV (5% of ωB97M-V's).", "of_which_eV": {"spin–orbit": 0.0}}, "adiabatic_ionisation_energy": {"eV": {"ωB97M-V": 12.15, "PBE0-D3(BJ)": 11.95, "r²SCAN-D4": 11.74, "B2GP-PLYP-D3(BJ)": 12.24, "CCSD(T)": 12.41}, "agreement": "They agree on its sign, and span 0.67 eV (6% of ωB97M-V's).", "of_which_eV": {"zero-point": -0.11, "spin–orbit": 0.0}}, "the_ion's_relaxation_from_the_neutral's_structure_in_ωB97M-V_eV": -0.41, "the_orbital_that_is_emptied_in_ωB97M-V": {"percent_on": {"O 2p": 99}, "rms_radius_Å": 1.4, "without_that_electron_it_is_a": "doublet"}}, "attachment": {"notes": ["At the neutral's structure, BF(OH)2⁻ isn't bound in these calculations, so no vertical affinity is given.", "No form of BF(OH)2⁻ was found that holds its electron and lies less than 1 eV above BF(OH)2, in ωB97X-D3(BJ) and without zero-point energy."]}, "breaking": {"a_threshold_is": "The least energy that an electron has to bring, for two parts at rest in their lowest forms. An ion can appear later than that, since no barrier or rate of breaking is calculated, and attachment happens only at the molecule's resonances, which aren't calculated either. A negative threshold means that the step gives out energy. To break a bond into neutrals or an ion pair, an electron usually has to excite the molecule first, which can take several eV more than the energy given. Only the breaks that are listed were calculated, and another, such as one within a ligand or the loss of H2 or HX, may need less.", "breaks": [{"parts": [{"species": "B(OH)2", "name": "dihydroxoboron", "spins": {"B(OH)2": "doublet", "B(OH)2⁺": "singlet", "B(OH)2⁻": "singlet"}, "in_ωB97M-V_eV": {"adiabatic ionisation energy": 6.64, "adiabatic electron affinity": 0.56}}, {"species": "F", "name": "fluorine atom", "spins": {"F": "doublet", "F⁺": "triplet", "F⁻": "singlet"}, "in_ωB97M-V_eV": {"adiabatic ionisation energy": 17.43, "adiabatic electron affinity": 3.34}}], "thresholds": [{"bond dissociation energy at 0 K": "BF(OH)2 → B(OH)2 + F", "eV": {"ωB97M-V": 7.26, "PBE0-D3(BJ)": 7.03, "r²SCAN-D4": 7.04, "B2GP-PLYP-D3(BJ)": 7.17, "CCSD(T)": 7.24}, "agreement": "They agree on its sign, and span 0.23 eV (3% of ωB97M-V's).", "of_which_eV": {"zero-point": -0.15, "spin–orbit": 0.0}}, {"dissociative ionisation": "e⁻ + BF(OH)2 → B(OH)2⁺ + F + 2 e⁻", "eV": {"ωB97M-V": 13.9, "PBE0-D3(BJ)": 13.89, "r²SCAN-D4": 13.96, "B2GP-PLYP-D3(BJ)": 13.91, "CCSD(T)": 14.05}, "agreement": "They agree on its sign, and span 0.16 eV (1% of ωB97M-V's).", "of_which_eV": {"zero-point": -0.19, "spin–orbit": 0.0}, "dissociation_energy_of_BF(OH)2⁺_into_these_in_ωB97M-V_eV": 1.75}, {"dissociative ionisation": "e⁻ + BF(OH)2 → B(OH)2 + F⁺ + 2 e⁻", "eV": {"ωB97M-V": 24.69, "PBE0-D3(BJ)": 24.46, "r²SCAN-D4": 24.57, "B2GP-PLYP-D3(BJ)": 24.54, "CCSD(T)": 24.56}, "agreement": "They agree on its sign, and span 0.23 eV (1% of ωB97M-V's).", "of_which_eV": {"zero-point": -0.15, "spin–orbit": 0.0}, "dissociation_energy_of_BF(OH)2⁺_into_these_in_ωB97M-V_eV": 12.54}, {"dissociative attachment": "e⁻ + BF(OH)2 → B(OH)2⁻ + F", "eV": {"ωB97M-V": 6.7, "PBE0-D3(BJ)": 6.7, "r²SCAN-D4": 6.77, "B2GP-PLYP-D3(BJ)": 6.77, "CCSD(T)": 6.67}, "agreement": "They agree on its sign, and span 0.10 eV (1% of ωB97M-V's).", "of_which_eV": {"zero-point": -0.17, "spin–orbit": 0.0}}, {"dissociative attachment": "e⁻ + BF(OH)2 → B(OH)2 + F⁻", "eV": {"ωB97M-V": 3.93, "PBE0-D3(BJ)": 3.81, "r²SCAN-D4": 3.76, "B2GP-PLYP-D3(BJ)": 3.81, "CCSD(T)": 3.89}, "agreement": "They agree on its sign, and span 0.17 eV (4% of ωB97M-V's).", "of_which_eV": {"zero-point": -0.15, "spin–orbit": 0.0}}, {"ion pair": "e⁻ + BF(OH)2 → B(OH)2⁺ + F⁻ + e⁻", "eV": {"ωB97M-V": 10.56, "PBE0-D3(BJ)": 10.67, "r²SCAN-D4": 10.67, "B2GP-PLYP-D3(BJ)": 10.56, "CCSD(T)": 10.7}, "agreement": "They agree on its sign, and span 0.14 eV (1% of ωB97M-V's).", "of_which_eV": {"zero-point": -0.19, "spin–orbit": 0.0}}]}, {"parts": [{"species": "BF(OH)", "name": "fluoro(hydroxo)boron", "spins": {"BF(OH)": "doublet", "BF(OH)⁺": "singlet", "BF(OH)⁻": "singlet"}, "in_ωB97M-V_eV": {"adiabatic ionisation energy": 7.48, "adiabatic electron affinity": 0.86}}, {"species": "OH", "name": "hydroxyl radical", "spins": {"OH": "doublet", "OH⁺": "triplet", "OH⁻": "singlet"}, "in_ωB97M-V_eV": {"adiabatic ionisation energy": 12.98, "adiabatic electron affinity": 1.7}}], "thresholds": [{"bond dissociation energy at 0 K": "BF(OH)2 → BF(OH) + OH", "eV": {"ωB97M-V": 6.38, "PBE0-D3(BJ)": 6.16, "r²SCAN-D4": 6.08, "B2GP-PLYP-D3(BJ)": 6.28, "CCSD(T)": 6.35}, "agreement": "They agree on its sign, and span 0.30 eV (5% of ωB97M-V's).", "of_which_eV": {"zero-point": -0.25, "spin–orbit": 0.0}}, {"dissociative ionisation": "e⁻ + BF(OH)2 → BF(OH)⁺ + OH + 2 e⁻", "eV": {"ωB97M-V": 13.86, "PBE0-D3(BJ)": 13.88, "r²SCAN-D4": 13.86, "B2GP-PLYP-D3(BJ)": 13.88, "CCSD(T)": 13.98}, "agreement": "They agree on its sign, and span 0.12 eV (1% of ωB97M-V's).", "of_which_eV": {"zero-point": -0.26, "spin–orbit": 0.0}, "dissociation_energy_of_BF(OH)2⁺_into_these_in_ωB97M-V_eV": 1.71}, {"dissociative ionisation": "e⁻ + BF(OH)2 → BF(OH) + OH⁺ + 2 e⁻", "eV": {"ωB97M-V": 19.36, "PBE0-D3(BJ)": 19.12, "r²SCAN-D4": 19.08, "B2GP-PLYP-D3(BJ)": 19.21, "CCSD(T)": 19.28}, "agreement": "They agree on its sign, and span 0.28 eV (1% of ωB97M-V's).", "of_which_eV": {"zero-point": -0.29, "spin–orbit": 0.0}, "dissociation_energy_of_BF(OH)2⁺_into_these_in_ωB97M-V_eV": 7.21}, {"dissociative attachment": "e⁻ + BF(OH)2 → BF(OH)⁻ + OH", "eV": {"ωB97M-V": 5.52, "PBE0-D3(BJ)": 5.56, "r²SCAN-D4": 5.55, "B2GP-PLYP-D3(BJ)": 5.62, "CCSD(T)": 5.54}, "agreement": "They agree on its sign, and span 0.10 eV (2% of ωB97M-V's).", "of_which_eV": {"zero-point": -0.28, "spin–orbit": 0.0}}, {"dissociative attachment": "e⁻ + BF(OH)2 → BF(OH) + OH⁻", "eV": {"ωB97M-V": 4.68, "PBE0-D3(BJ)": 4.59, "r²SCAN-D4": 4.47, "B2GP-PLYP-D3(BJ)": 4.54, "CCSD(T)": 4.57}, "agreement": "They agree on its sign, and span 0.21 eV (4% of ωB97M-V's).", "of_which_eV": {"zero-point": -0.24, "spin–orbit": 0.0}}, {"ion pair": "e⁻ + BF(OH)2 → BF(OH)⁺ + OH⁻ + e⁻", "eV": {"ωB97M-V": 12.16, "PBE0-D3(BJ)": 12.3, "r²SCAN-D4": 12.24, "B2GP-PLYP-D3(BJ)": 12.14, "CCSD(T)": 12.2}, "agreement": "They agree on its sign, and span 0.16 eV (1% of ωB97M-V's).", "of_which_eV": {"zero-point": -0.26, "spin–orbit": 0.0}}]}], "notes": ["In ωB97M-V the lowest dissociative ionisation here is e⁻ + BF(OH)2 → BF(OH)⁺ + OH + 2 e⁻, at 13.86 eV. It's the lowest in the other methods too.", "In ωB97M-V the lowest dissociative attachment here is e⁻ + BF(OH)2 → B(OH)2 + F⁻, at 3.93 eV. It's the lowest in the other methods too."]}, "structures": [{"species": "BF(OH)2", "spin": "singlet", "in_ωB97X-D3(BJ)": {"parts": [{"part": "B", "count": 1, "Hirshfeld_charge_e": 0.34}, {"part": "F", "count": 1, "distances_Å": {"B–F": 1.34}, "Hirshfeld_charge_e": -0.17}, {"part": "OH", "count": 1, "distances_Å": {"B–O": 1.357}, "Hirshfeld_charge_e": -0.08}, {"part": "OH", "count": 1, "distances_Å": {"B–O": 1.367}, "Hirshfeld_charge_e": -0.09}], "angles_degrees": {"F–B–O": [118, 120], "O–B–O": [122]}, "zero_point_energy_eV": 1.007, "harmonic_wavenumbers_cm⁻¹": "428 459 479 550 683 882 1010 1018 1440 1490 3901 3903", "atoms_Å": "B 0.000 0.000 0.000; F -0.341 -1.280 -0.200; O 1.215 0.411 -0.444; H 1.380 1.340 -0.260; O -0.858 0.855 0.633; H -1.683 0.438 0.897"}}, {"species": "BF(OH)2⁺", "spin": "doublet", "⟨S²⟩_in_ωB97M-V": 0.76, "starts_relaxed": {"by the learned potential": 26, "by DFT": 8}, "in_ωB97X-D3(BJ)": {"parts": [{"part": "B", "count": 1, "Hirshfeld_charge_e": 0.52, "Hirshfeld_spin": 0.01}, {"part": "F", "count": 1, "distances_Å": {"B–F": 1.276}, "Hirshfeld_charge_e": -0.05, "Hirshfeld_spin": 0.0}, {"part": "OH", "count": 2, "distances_Å": {"B–O": 1.39}, "Hirshfeld_charge_e": 0.27, "Hirshfeld_spin": 0.51}], "angles_degrees": {"F–B–O": [128, 131], "O–B–O": [101]}, "zero_point_energy_eV": 0.894, "harmonic_wavenumbers_cm⁻¹": "178 396 411 457 545 798 834 883 967 1632 3644 3680", "atoms_Å": "B 0.000 0.000 0.000; F 0.425 -0.848 -0.853; O -1.242 0.623 0.041; H -1.800 0.622 0.846; O 0.652 0.623 1.056; H 1.270 1.367 0.900"}}], "run_times": ["ωB97X-D3(BJ) relaxations of a neutral species, with its vibrations, and its single points in four functionals and with spin–orbit coupling, and its ions at that structure, its Hartree–Fock orbitals and its dipole in small fields, in PySCF, 5 runs (1 to 6 atoms): 14 to 107 s each on 4 vCPUs (AMD EPYC).", "CCSD(T) in a quadruple-zeta basis, in PySCF, 2 runs (6 atoms): 103 to 125 s each on 8 vCPUs (AMD EPYC).", "search over the ions' shapes, conformers and spins, with the learned potential OrbMol-v2, 3 runs (4 to 6 atoms): 25 to 28 s each on 4 vCPUs (AMD EPYC, Intel Xeon).", "ωB97X-D3(BJ) relaxations of a cation, with its vibrations, and its single points in four functionals and with spin–orbit coupling, in PySCF, 5 runs (1 to 6 atoms): 10 to 278 s each on 4 vCPUs (AMD EPYC).", "ωB97X-D3(BJ) relaxations of an anion, in PySCF (6 atoms): 176 s on 4 vCPUs (AMD EPYC).", "CCSD(T) in a quadruple-zeta basis, in PySCF, 12 runs (1 to 5 atoms): 7 to 67 s each on 4 vCPUs (AMD EPYC).", "ωB97X-D3(BJ) relaxations of an anion, with its vibrations, and its single points in four functionals and with spin–orbit coupling, in PySCF, 4 runs (1 to 5 atoms): 13 to 101 s each on 4 vCPUs (AMD EPYC)."]}